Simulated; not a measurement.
{"formula": "Li3Mn2O5", "space_group": "P-1", "property": "orbital make-up of the electronic states", "method": {"name": "r²SCAN+U (U = 1.7 eV on Mn), with Löwdin's projections of the states", "program": "our DFT code", "known_error": "In our tests on eleven compounds of Cr to Ni, VASP's U, which acts on other orbitals than our DFT code's, gave the d states 1 to 9 points more of the valence edge, in one made the lowest empty state another band's, and moved the d states' centre up by up to 0.4 eV and the anion's p down by up to 0.6 in the five where those were compared, while another choice of orbitals often changes a share by 10 to 60% of itself."}, "notes": ["Our DFT code projects the states on free atoms' orbitals, made orthogonal by Löwdin's method, and our own script averages over energy, so counts and shares are approximate.", "A shell's centre is the mean energy of the middle 80% of its filled states, over all its element's atoms, and its marks are the means around their 10% and 90% points. Its count includes its share of the bonds, so a formally empty shell has one too.", "What a shell has below the lowest energy that is counted, as in the 2s bands of N, O and F, is left out, so its count can be short.", "Energies are from the valence-band top, and states are counted down to −12 eV. A shell may have gaps between its marks, so its centre is a mean and needn't be a level. Weight in a distant band can pull a mark far out, and the centre too.", "The U lowers the filled states of the shell that it acts on and raises the empty ones, so these figures depend on its size.", "The shares of the highest filled and the lowest empty state are means over any states that are degenerate with them. Those within 0.3 eV can differ, since a flatter band nearby can outweigh that state.", "The rest of the states lies in shells that aren't named, such as most elements' outer s, or in no orbital, as between the atoms. Most metals' empty p shells aren't projected on, so their neighbours' counts and shares take in part of that weight.", "The remaining notes are on the crystal's structure and ground state.", "In our tests on oxides, the gap in r²SCAN with a U missed measured ones by 0.5 eV on average, and was about as often too wide as too narrow.", "r²SCAN+U can choose the wrong magnetic order, or give one to a crystal that really has none."], "caution": "The crystal's structure or ground state is in some doubt; see the notes after the results.", "values": {"filled_shells": {"Mn 3d": {"electrons_per_atom": 4.9, "centre_eV": -4.23, "lower_mark_eV": -6.4, "upper_mark_eV": -1.5}, "O 2p": {"electrons_per_atom": 5.1, "centre_eV": -3.52, "lower_mark_eV": -5.8, "upper_mark_eV": -1.6}}, "shares_within_0.3_eV_of_the_valence_band_top_percent": {"O 2p": 53, "Mn 3d": 43, "the rest": 4}, "shares_within_0.3_eV_of_the_conduction_band_bottom_percent": {"Mn 3d": 55, "O 2p": 36, "the rest": 9}, "shares_of_the_highest_filled_state_percent": {"O 2p": 56, "Mn 3d": 41, "the rest": 3}, "shares_of_the_lowest_empty_state_percent": {"Mn 3d": 56, "O 2p": 33, "the rest": 11}}, "structure": {"cell": {"a": 5.184, "b": 5.858, "c": 6.398, "alpha": 104.52, "beta": 95.29, "gamma": 110.15}, "sites": [["Li", "1a", 0, 0, 0], ["Li", "1c", 0, 0.5, 0], ["Li", "2i", 0.214, 0.3952, 0.4016], ["Li", "2i", 0.3883, 0.7941, 0.8104], ["Mn", "2i", 0.1985, 0.8951, 0.3988], ["Mn", "2i", 0.4008, 0.2998, 0.8017], ["O", "2i", 0.1182, 0.4179, 0.7047], ["O", "2i", 0.1222, 0.9598, 0.7003], ["O", "2i", 0.3251, 0.8373, 0.1261], ["O", "2i", 0.3267, 0.36, 0.092], ["O", "2i", 0.4792, 0.2438, 0.5123]], "relaxed_in": "r²SCAN+U (U = 1.7 eV on Mn)", "starting_structure": "a calculated one from the Alexandria database"}, "ground_state": {"method": "r²SCAN+U", "program": "our DFT code", "energy_above_hull_meV_per_atom": 30, "magnetic_order": "antiferromagnetic"}, "notes_on_the_results": {"notes": ["The remaining notes are on the crystal's structure and ground state.", "The electrons with a U may settle in several states, and this is the lowest that a search found in this cell."]}, "run_times": {"this_property": ["Our DFT code, r²SCAN+U single point with density of states (40 atoms, 90 k-points, 600-point k-mesh for the density of states, spin-polarised): 7.7 min on 16 vCPUs (Intel Xeon)."]}}